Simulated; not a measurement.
{"material": "amorphous BLaO₃ on 4H-SiC", "family": "amorphous insulators on GaN and silicon carbide", "design": {"channel": "4H-SiC", "host": "La", "guest": "B", "share": 0.5, "nitrogen": 0}, "what": "one periodic stack of amorphous BLaO₃ and 4H-SiC(0001), with two interfaces", "formula": "La20B20C120H24O72Si120", "method": "Quenched from the melt with the learned potential PET-MAD, and partly relaxed in r²SCAN with the channel's inner planes held. The barriers use this stack's line-up, HSE06 edges for the channel, and dielectric-dependent PBE0 edges for the vibrating glass. The channel is two mirrored halves, whose backs are capped with hydrogen and face each other across a gap.", "check_against_measurements": {"summary": "Barriers for holes were compared with 18 photoemission values from three groups, mostly of simple oxides on GaN. A change of insulator within one group's values was 0.63 eV off, against 1.03 eV for predicting no change, but among the metal oxides alone it was hardly better than predicting no change. Barriers for electrons failed the same check (1.6 eV off, no better than no change), and oxynitrides, the interface's own dipole and the other properties are unchecked.", "properties": {"barrier for holes": {"bar": "missed, with an error in a change of 0.63 eV, where 0.5 was allowed and predicting no change gives 1.03", "least_change_taken_as_resolved": "0.65 eV"}}, "failed": {"barrier for electrons": "an error in a change of 1.63 eV, against a bar of 0.50 and 1.60 for predicting no change"}}, "known_limit": "Against 12 measured cases on GaN and SiC, ten of this method's conduction edges were within about 0.8 eV, as often high as low. MgO's was about 3 eV too low, and that of an oxide of Al and Ti 1.5 eV too high. So a change in the barrier for electrons between insulators was no better than predicting none.", "caveats": ["By our own rule, a cell is partly crystallised if its cations' strongest Bragg peak is over half a perfect crystal's. Glassy ones have 0.15 to 0.4 of it, and some lie between.", "The hybrid's gaps of these glasses can miss those of real films by about 2 eV either way. Silica's is 9.9 eV against a measured 8.9 (Afanas'ev and Stesmans, 2000), and MgO's barriers on GaN are 2.3 eV for holes and 0.1 for electrons, against a measured 1.2 and 2.8 (Supardan and colleagues, 2019)."], "quench_ps": 13.8, "partly_crystallised": false, "strongest_bragg_peak_of_the_cations": 0.292, "barriers_ev": {"electrons": 1.715, "holes": 1.92}, "r2scan_gap_at_one_k_point_ev": 3.118, "largest_force_left_ev_angstrom": 0.192, "structure_from_learned_potential": {"lattice_angstrom": [[9.228, 5.328, 0.0], [-9.228, 5.328, 0.0], [0.0, 0.0, 44.959]], "sites_fractional": [["Si", 0.9917, 0.4942, 0.6091], ["Si", 0.1654, 0.8295, 0.6084], ["Si", 0.998, 0.9965, 0.6103], ["Si", 0.1698, 0.3341, 0.6125], ["Si", 0.3283, 0.6676, 0.6081], ["Si", 0.3375, 0.1646, 0.6088], ["Si", 0.5005, 0.5087, 0.6134], ["Si", 0.6685, 0.839, 0.6078], ["Si", 0.4984, 0.0036, 0.6085], ["Si", 0.6714, 0.3371, 0.6086], ["Si", 0.8338, 0.6659, 0.6092], ["Si", 0.8308, 0.1618, 0.6083], ["C", 0.1602, 0.6616, 0.595], ["C", 0.3315, 0.9976, 0.5946], ["C", 0.1687, 0.1665, 0.5975], ["C", 0.3327, 0.5016, 0.5968], ["C", 0.498, 0.8352, 0.5959], ["C", 0.5018, 0.3379, 0.5978], ["C", 0.6664, 0.6694, 0.5964], ["C", 0.8356, 0.0004, 0.5942], ["C", 0.6662, 0.1673, 0.5951], ["C", 0.8327, 0.5004, 0.5941], ["C", 0.0012, 0.8331, 0.5956], ["C", 0.0003, 0.3307, 0.597], ["Si", 0.1648, 0.6652, 0.5531], ["Si", 0.3327, 0.9996, 0.5529], ["Si", 0.1669, 0.1668, 0.5543], ["Si", 0.3332, 0.4999, 0.5542], ["Si", 0.4996, 0.8336, 0.5533], ["Si", 0.5004, 0.335, 0.5543], ["Si", 0.6662, 0.6667, 0.554], ["Si", 0.8341, 1.0, 0.5529], ["Si", 0.6666, 0.1668, 0.5531], ["Si", 0.8333, 0.5002, 0.5529], ["Si", 0.0002, 0.8334, 0.5536], ["Si", 0.0005, 0.3329, 0.5541], ["C", 0.1667, 0.5, 0.5397], ["C", 0.3333, 0.8333, 0.5397], ["C", 0.1667, 1.0, 0.5397], ["C", 0.3333, 0.3333, 0.5397], ["C", 0.5, 0.6667, 0.5397], ["C", 0.5, 0.1667, 0.5397], ["C", 0.6667, 0.5, 0.5397], ["C", 0.8333, 0.8333, 0.5397], ["C", 0.6667, 1.0, 0.5397], ["C", 0.8333, 0.3333, 0.5397], ["C", 0.0, 0.6667, 0.5397], ["C", 0.0, 0.1667, 0.5397], ["Si", 0.1667, 0.5, 0.4975], ["Si", 0.3333, 0.8333, 0.4975], ["Si", 0.1667, 1.0, 0.4975], ["Si", 0.3333, 0.3333, 0.4975], ["Si", 0.5, 0.6667, 0.4975], ["Si", 0.5, 0.1667, 0.4975], ["Si", 0.6667, 0.5, 0.4975], ["Si", 0.8333, 0.8333, 0.4975], ["Si", 0.6667, 1.0, 0.4975], ["Si", 0.8333, 0.3333, 0.4975], ["Si", 0.0, 0.6667, 0.4975], ["Si", 0.0, 0.1667, 0.4975], ["C", 0.1667, 0.6667, 0.4835], ["C", 0.3333, 0.0, 0.4835], ["C", 0.1667, 0.1667, 0.4835], ["C", 0.3333, 0.5, 0.4835], ["C", 0.5, 0.8333, 0.4835], ["C", 0.5, 0.3333, 0.4835], ["C", 0.6667, 0.6667, 0.4835], ["C", 0.8333, 0.0, 0.4835], ["C", 0.6667, 0.1667, 0.4835], ["C", 0.8333, 0.5, 0.4835], ["C", 0.0, 0.8333, 0.4835], ["C", 0.0, 0.3333, 0.4835], ["Si", 0.1667, 0.6667, 0.4415], ["Si", 0.3333, 0.0, 0.4415], ["Si", 0.1667, 0.1667, 0.4415], ["Si", 0.3333, 0.5, 0.4415], ["Si", 0.5, 0.8333, 0.4415], ["Si", 0.5, 0.3333, 0.4415], ["Si", 0.6667, 0.6667, 0.4415], ["Si", 0.8333, 0.0, 0.4415], ["Si", 0.6667, 0.1667, 0.4415], ["Si", 0.8333, 0.5, 0.4415], ["Si", 0.0, 0.8333, 0.4415], ["Si", 0.0, 0.3333, 0.4415], ["C", 1.0, 0.5, 0.4277], ["C", 0.1667, 0.8333, 0.4277], ["C", 0.0, 0.0, 0.4277], ["C", 0.1667, 0.3333, 0.4277], ["C", 0.3333, 0.6667, 0.4277], ["C", 0.3333, 0.1667, 0.4277], ["C", 0.5, 0.5, 0.4277], ["C", 0.6667, 0.8333, 0.4277], ["C", 0.5, 1.0, 0.4277], ["C", 0.6667, 0.3333, 0.4277], ["C", 0.8333, 0.6667, 0.4277], ["C", 0.8333, 0.1667, 0.4277], ["Si", 1.0, 0.5, 0.3855], ["Si", 0.1667, 0.8333, 0.3855], ["Si", 0.0, 0.0, 0.3855], ["Si", 0.1667, 0.3333, 0.3855], ["Si", 0.3333, 0.6667, 0.3855], ["Si", 0.3333, 0.1667, 0.3855], ["Si", 0.5, 0.5, 0.3855], ["Si", 0.6667, 0.8333, 0.3855], ["Si", 0.5, 1.0, 0.3855], ["Si", 0.6667, 0.3333, 0.3855], ["Si", 0.8333, 0.6667, 0.3855], ["Si", 0.8333, 0.1667, 0.3855], ["C", 0.1667, 0.6667, 0.3715], ["C", 0.3333, 0.0, 0.3715], ["C", 0.1667, 0.1667, 0.3715], ["C", 0.3333, 0.5, 0.3715], ["C", 0.5, 0.8333, 0.3715], ["C", 0.5, 0.3333, 0.3715], ["C", 0.6667, 0.6667, 0.3715], ["C", 0.8333, 0.0, 0.3715], ["C", 0.6667, 0.1667, 0.3715], ["C", 0.8333, 0.5, 0.3715], ["C", 0.0, 0.8333, 0.3715], ["C", 0.0, 0.3333, 0.3715], ["H", 0.1667, 0.6667, 0.3477], ["H", 0.3333, 0.0, 0.3477], ["H", 0.1667, 0.1667, 0.3477], ["H", 0.3333, 0.5, 0.3477], ["H", 0.5, 0.8333, 0.3477], ["H", 0.5, 0.3333, 0.3477], ["H", 0.6667, 0.6667, 0.3477], ["H", 0.8333, 0.0, 0.3477], ["H", 0.6667, 0.1667, 0.3477], ["H", 0.8333, 0.5, 0.3477], ["H", 0.0, 0.8333, 0.3477], ["H", 0.0, 0.3333, 0.3477], ["Si", 0.0007, 0.4986, 0.003], ["Si", 0.1704, 0.8407, 0.0034], ["Si", 0.9985, 0.9996, 0.0008], ["Si", 0.1618, 0.3353, 0.0008], ["Si", 0.3383, 0.6675, 0.9969], ["Si", 0.3324, 0.163, 0.0007], ["Si", 0.494, 0.4907, 0.9993], ["Si", 0.6755, 0.8334, 0.9984], ["Si", 0.5035, 0.0029, 0.997], ["Si", 0.6668, 0.3356, 0.9977], ["Si", 0.8378, 0.6715, 0.0016], ["Si", 0.8368, 0.1725, 0.0014], ["C", 0.1711, 0.67, 0.0127], ["C", 0.3388, 0.0023, 0.015], ["C", 0.1663, 0.1682, 0.0129], ["C", 0.3316, 0.5007, 0.013], ["C", 0.5048, 0.8338, 0.0108], ["C", 0.4984, 0.3291, 0.014], ["C", 0.665, 0.6629, 0.0132], ["C", 0.8342, 0.0024, 0.0141], ["C", 0.6678, 0.1688, 0.0128], ["C", 0.8345, 0.5025, 0.0137], ["C", 0.0019, 0.8367, 0.0158], ["C", 0.0004, 0.3343, 0.0168], ["Si", 0.1683, 0.6673, 0.0559], ["Si", 0.3354, 0.0012, 0.0565], ["Si", 0.1666, 0.1671, 0.0559], ["Si", 0.3332, 0.5007, 0.0556], ["Si", 0.501, 0.8333, 0.0547], ["Si", 0.4999, 0.3323, 0.0558], ["Si", 0.6658, 0.6658, 0.0557], ["Si", 0.833, 0.0002, 0.0561], ["Si", 0.6662, 0.1669, 0.0553], ["Si", 0.8327, 0.5, 0.056], ["Si", 0.0, 0.834, 0.0571], ["Si", 0.9999, 0.3331, 0.0575], ["C", 0.1667, 0.5, 0.0699], ["C", 0.3333, 0.8333, 0.0699], ["C", 0.1667, 1.0, 0.0699], ["C", 0.3333, 0.3333, 0.0699], ["C", 0.5, 0.6667, 0.0699], ["C", 0.5, 0.1667, 0.0699], ["C", 0.6667, 0.5, 0.0699], ["C", 0.8333, 0.8333, 0.0699], ["C", 0.6667, 1.0, 0.0699], ["C", 0.8333, 0.3333, 0.0699], ["C", 0.0, 0.6667, 0.0699], ["C", 0.0, 0.1667, 0.0699], ["Si", 0.1667, 0.5, 0.112], ["Si", 0.3333, 0.8333, 0.112], ["Si", 0.1667, 1.0, 0.112], ["Si", 0.3333, 0.3333, 0.112], ["Si", 0.5, 0.6667, 0.112], ["Si", 0.5, 0.1667, 0.112], ["Si", 0.6667, 0.5, 0.112], ["Si", 0.8333, 0.8333, 0.112], ["Si", 0.6667, 1.0, 0.112], ["Si", 0.8333, 0.3333, 0.112], ["Si", 0.0, 0.6667, 0.112], ["Si", 0.0, 0.1667, 0.112], ["C", 0.1667, 0.6667, 0.126], ["C", 0.3333, 0.0, 0.126], ["C", 0.1667, 0.1667, 0.126], ["C", 0.3333, 0.5, 0.126], ["C", 0.5, 0.8333, 0.126], ["C", 0.5, 0.3333, 0.126], ["C", 0.6667, 0.6667, 0.126], ["C", 0.8333, 0.0, 0.126], ["C", 0.6667, 0.1667, 0.126], ["C", 0.8333, 0.5, 0.126], ["C", 0.0, 0.8333, 0.126], ["C", 0.0, 0.3333, 0.126], ["Si", 0.1667, 0.6667, 0.168], ["Si", 0.3333, 0.0, 0.168], ["Si", 0.1667, 0.1667, 0.168], ["Si", 0.3333, 0.5, 0.168], ["Si", 0.5, 0.8333, 0.168], ["Si", 0.5, 0.3333, 0.168], ["Si", 0.6667, 0.6667, 0.168], ["Si", 0.8333, 0.0, 0.168], ["Si", 0.6667, 0.1667, 0.168], ["Si", 0.8333, 0.5, 0.168], ["Si", 0.0, 0.8333, 0.168], ["Si", 0.0, 0.3333, 0.168], ["C", 1.0, 0.5, 0.1819], ["C", 0.1667, 0.8333, 0.1819], ["C", 0.0, 0.0, 0.1819], ["C", 0.1667, 0.3333, 0.1819], ["C", 0.3333, 0.6667, 0.1819], ["C", 0.3333, 0.1667, 0.1819], ["C", 0.5, 0.5, 0.1819], ["C", 0.6667, 0.8333, 0.1819], ["C", 0.5, 1.0, 0.1819], ["C", 0.6667, 0.3333, 0.1819], ["C", 0.8333, 0.6667, 0.1819], ["C", 0.8333, 0.1667, 0.1819], ["Si", 1.0, 0.5, 0.224], ["Si", 0.1667, 0.8333, 0.224], ["Si", 0.0, 0.0, 0.224], ["Si", 0.1667, 0.3333, 0.224], ["Si", 0.3333, 0.6667, 0.224], ["Si", 0.3333, 0.1667, 0.224], ["Si", 0.5, 0.5, 0.224], ["Si", 0.6667, 0.8333, 0.224], ["Si", 0.5, 1.0, 0.224], ["Si", 0.6667, 0.3333, 0.224], ["Si", 0.8333, 0.6667, 0.224], ["Si", 0.8333, 0.1667, 0.224], ["C", 0.1667, 0.6667, 0.238], ["C", 0.3333, 0.0, 0.238], ["C", 0.1667, 0.1667, 0.238], ["C", 0.3333, 0.5, 0.238], ["C", 0.5, 0.8333, 0.238], ["C", 0.5, 0.3333, 0.238], ["C", 0.6667, 0.6667, 0.238], ["C", 0.8333, 0.0, 0.238], ["C", 0.6667, 0.1667, 0.238], ["C", 0.8333, 0.5, 0.238], ["C", 0.0, 0.8333, 0.238], ["C", 0.0, 0.3333, 0.238], ["H", 0.1667, 0.6667, 0.2618], ["H", 0.3333, 0.0, 0.2618], ["H", 0.1667, 0.1667, 0.2618], ["H", 0.3333, 0.5, 0.2618], ["H", 0.5, 0.8333, 0.2618], ["H", 0.5, 0.3333, 0.2618], ["H", 0.6667, 0.6667, 0.2618], ["H", 0.8333, 0.0, 0.2618], ["H", 0.6667, 0.1667, 0.2618], ["H", 0.8333, 0.5, 0.2618], ["H", 0.0, 0.8333, 0.2618], ["H", 0.0, 0.3333, 0.2618], ["O", 0.1304, 0.3367, 0.9641], ["O", 0.4549, 0.5466, 0.7822], ["La", 0.2113, 0.4979, 0.7671], ["B", 0.003, 0.2962, 0.7215], ["O", 0.3549, 0.3591, 0.7206], ["O", 0.4894, 0.5372, 0.835], ["La", 0.1638, 0.5856, 0.8523], ["La", 0.1632, 0.1313, 0.6812], ["La", 0.1048, 0.1425, 0.8201], ["B", 0.332, 0.2466, 0.7391], ["B", 0.1112, 0.3031, 0.8736], ["O", 0.9565, 0.6987, 0.8025], ["La", 0.7924, 0.2782, 0.7863], ["O", 0.8804, 0.2356, 0.7405], ["O", 0.1811, 0.9876, 0.8485], ["O", 0.719, 0.8375, 0.9626], ["O", 0.0052, 0.4759, 0.967], ["O", 0.4851, 0.3189, 0.9033], ["O", 0.2336, 0.9763, 0.9206], ["O", 0.0689, 0.6925, 0.8791], ["O", 0.8618, 0.8332, 0.921], ["B", 0.8574, 0.8391, 0.9526], ["O", 0.4368, 0.2817, 0.7616], ["O", 0.3659, 0.244, 0.8132], ["B", 0.8291, 0.4047, 0.6596], ["B", 0.5388, 0.7758, 0.7344], ["B", 0.8603, 0.3596, 0.9128], ["O", 0.1756, 0.8662, 0.9669], ["O", 0.1016, 0.44, 0.7198], ["O", 0.7958, 0.5793, 0.7092], ["O", 0.1473, 0.721, 0.7696], ["O", 0.3532, 0.1438, 0.6457], ["O", 0.469, 0.4594, 0.9642], ["B", 0.7433, 0.0065, 0.6596], ["La", 0.1036, 0.6783, 0.929], ["B", 0.4137, 0.0703, 0.6612], ["O", 0.4976, 0.5328, 0.6491], ["O", 0.3091, 0.6809, 0.6448], ["O", 0.4896, 0.0172, 0.6455], ["La", 0.3282, 0.5326, 0.6862], ["La", 0.6708, 0.5303, 0.9289], ["B", 0.0464, 0.6504, 0.7913], ["O", 0.7006, 0.6133, 0.8766], ["O", 0.6783, 0.8715, 0.6443], ["O", 0.3064, 0.8607, 0.8335], ["O", 0.9813, 0.976, 0.9642], ["O", 0.8097, 0.137, 0.6448], ["O", 0.8364, 0.6583, 0.6447], ["La", 0.6363, 0.1106, 0.7179], ["La", 0.8418, 0.0642, 0.9182], ["O", 0.4377, 0.091, 0.8584], ["O", 0.3984, 0.739, 0.7419], ["La", 0.5468, 0.3667, 0.8534], ["O", 0.1836, 0.337, 0.6488], ["O", 0.3418, 0.6256, 0.8154], ["O", 0.3211, 0.7124, 0.9083], ["O", 0.9858, 0.9848, 0.6463], ["La", 0.5006, 0.0688, 0.91], ["La", 0.1759, 0.8581, 0.7247], ["O", 0.6269, 0.9399, 0.8982], ["B", 0.787, 0.4495, 0.7127], ["O", 0.8178, 0.3783, 0.6901], ["O", 0.737, 0.9954, 0.6891], ["O", 0.8691, 0.2062, 0.9652], ["La", 0.6288, 0.5358, 0.7514], ["La", 0.9575, 0.8217, 0.8716], ["B", 0.7705, 0.9629, 0.8228], ["O", 0.8566, 0.705, 0.965], ["O", 0.8182, 0.7584, 0.7696], ["O", 0.8547, 0.9347, 0.8421], ["La", 0.4549, 0.8789, 0.792], ["La", 0.5642, 0.7319, 0.8721], ["O", 0.9624, 0.4748, 0.646], ["O", 0.4975, 0.0061, 0.9613], ["O", 0.0427, 0.945, 0.786], ["O", 0.988, 0.3539, 0.9231], ["B", 0.2372, 0.9943, 0.9499], ["O", 0.6146, 0.3595, 0.7991], ["O", 0.3037, 0.1309, 0.9637], ["O", 0.1815, 0.819, 0.6453], ["O", 0.6227, 0.8819, 0.8254], ["O", 0.0399, 0.3113, 0.8489], ["O", 0.3333, 0.6639, 0.9595], ["O", 0.5622, 0.681, 0.7167], ["O", 0.731, 0.3737, 0.7386], ["B", 0.939, 0.8033, 0.7864], ["O", 0.8654, 0.4875, 0.9134], ["O", 0.2312, 0.7264, 0.6896], ["O", 0.4651, 0.609, 0.9203], ["O", 0.0714, 0.1754, 0.889], ["B", 0.3813, 0.6642, 0.9294], ["O", 0.7524, 0.2331, 0.9025], ["La", 0.7862, 0.7665, 0.6808], ["B", 0.4342, 0.5687, 0.8112], ["B", 0.9981, 0.3447, 0.9551], ["O", 0.0261, 0.1956, 0.708], ["O", 0.0007, 0.8993, 0.7084], ["B", 0.2369, 0.7434, 0.6603], ["O", 0.8352, 0.0707, 0.8015], ["O", 0.2379, 0.4274, 0.8816], ["O", 0.5809, 0.0998, 0.7684], ["O", 0.6679, 0.351, 0.9624], ["O", 0.0269, 0.5202, 0.8022], ["O", 0.6982, 0.3425, 0.6451], ["O", 0.3958, 0.0552, 0.6909], ["B", 0.3074, 0.9805, 0.8467], ["B", 0.4672, 0.2868, 0.792], ["O", 0.6502, 0.9025, 0.7453], ["La", 0.2924, 0.3225, 0.9239], ["La", 0.9259, 0.0233, 0.7498], ["O", 0.2311, 0.1071, 0.7342], ["O", 0.1092, 0.2597, 0.7769]]}, "structure_after_r2scan": {"lattice_angstrom": [[9.228, 5.328, 0.0], [-9.228, 5.328, 0.0], [0.0, 0.0, 44.959]], "sites_fractional": [["Si", 0.9926, 0.4937, 0.6088], ["Si", 0.1661, 0.8291, 0.6084], ["Si", 0.9982, 0.9955, 0.6102], ["Si", 0.1708, 0.3342, 0.6127], ["Si", 0.3288, 0.6672, 0.6085], ["Si", 0.3378, 0.1639, 0.6089], ["Si", 0.501, 0.5086, 0.6136], ["Si", 0.6689, 0.8381, 0.6078], ["Si", 0.499, 0.0031, 0.6083], ["Si", 0.6718, 0.336, 0.6085], ["Si", 0.8342, 0.664, 0.6089], ["Si", 0.831, 0.1611, 0.6083], ["C", 0.1611, 0.6613, 0.595], ["C", 0.3318, 0.9972, 0.5944], ["C", 0.1691, 0.166, 0.5975], ["C", 0.3332, 0.5017, 0.5968], ["C", 0.4983, 0.8345, 0.5959], ["C", 0.5021, 0.3372, 0.5978], ["C", 0.6671, 0.6689, 0.5963], ["C", 0.8358, 1.0, 0.5941], ["C", 0.6667, 0.1667, 0.5949], ["C", 0.833, 0.4992, 0.5937], ["C", 0.0015, 0.8321, 0.5956], ["C", 0.0008, 0.33, 0.597], ["Si", 0.1648, 0.665, 0.5532], ["Si", 0.3327, 0.9994, 0.553], ["Si", 0.167, 0.1666, 0.5545], ["Si", 0.3333, 0.5, 0.5544], ["Si", 0.4996, 0.8334, 0.5534], ["Si", 0.5005, 0.335, 0.5545], ["Si", 0.6663, 0.6666, 0.554], ["Si", 0.8343, 0.9999, 0.553], ["Si", 0.6666, 0.1667, 0.5532], ["Si", 0.8333, 0.4999, 0.5528], ["Si", 0.0004, 0.8332, 0.5536], ["Si", 0.0006, 0.3326, 0.5542], ["C", 0.1667, 0.5, 0.5397], ["C", 0.3333, 0.8333, 0.5397], ["C", 0.1667, 1.0, 0.5397], ["C", 0.3333, 0.3333, 0.5397], ["C", 0.5, 0.6667, 0.5397], ["C", 0.5, 0.1667, 0.5397], ["C", 0.6667, 0.5, 0.5397], ["C", 0.8333, 0.8333, 0.5397], ["C", 0.6667, 1.0, 0.5397], ["C", 0.8333, 0.3333, 0.5397], ["C", 0.0, 0.6667, 0.5397], ["C", 0.0, 0.1667, 0.5397], ["Si", 0.1667, 0.5, 0.4975], ["Si", 0.3333, 0.8333, 0.4975], ["Si", 0.1667, 1.0, 0.4975], ["Si", 0.3333, 0.3333, 0.4975], ["Si", 0.5, 0.6667, 0.4975], ["Si", 0.5, 0.1667, 0.4975], ["Si", 0.6667, 0.5, 0.4975], ["Si", 0.8333, 0.8333, 0.4975], ["Si", 0.6667, 1.0, 0.4975], ["Si", 0.8333, 0.3333, 0.4975], ["Si", 0.0, 0.6667, 0.4975], ["Si", 0.0, 0.1667, 0.4975], ["C", 0.1667, 0.6667, 0.4835], ["C", 0.3333, 0.0, 0.4835], ["C", 0.1667, 0.1667, 0.4835], ["C", 0.3333, 0.5, 0.4835], ["C", 0.5, 0.8333, 0.4835], ["C", 0.5, 0.3333, 0.4835], ["C", 0.6667, 0.6667, 0.4835], ["C", 0.8333, 0.0, 0.4835], ["C", 0.6667, 0.1667, 0.4835], ["C", 0.8333, 0.5, 0.4835], ["C", 0.0, 0.8333, 0.4835], ["C", 0.0, 0.3333, 0.4835], ["Si", 0.1667, 0.6667, 0.4415], ["Si", 0.3333, 0.0, 0.4415], ["Si", 0.1667, 0.1667, 0.4415], ["Si", 0.3333, 0.5, 0.4415], ["Si", 0.5, 0.8333, 0.4415], ["Si", 0.5, 0.3333, 0.4415], ["Si", 0.6667, 0.6667, 0.4415], ["Si", 0.8333, 0.0, 0.4415], ["Si", 0.6667, 0.1667, 0.4415], ["Si", 0.8333, 0.5, 0.4415], ["Si", 0.0, 0.8333, 0.4415], ["Si", 0.0, 0.3333, 0.4415], ["C", 1.0, 0.5, 0.4277], ["C", 0.1667, 0.8333, 0.4277], ["C", 0.0, 0.0, 0.4277], ["C", 0.1667, 0.3333, 0.4277], ["C", 0.3333, 0.6667, 0.4277], ["C", 0.3333, 0.1667, 0.4277], ["C", 0.5, 0.5, 0.4277], ["C", 0.6667, 0.8333, 0.4277], ["C", 0.5, 1.0, 0.4277], ["C", 0.6667, 0.3333, 0.4277], ["C", 0.8333, 0.6667, 0.4277], ["C", 0.8333, 0.1667, 0.4277], ["Si", 1.0, 0.5, 0.3855], ["Si", 0.1667, 0.8333, 0.3855], ["Si", 0.0, 0.0, 0.3855], ["Si", 0.1667, 0.3333, 0.3855], ["Si", 0.3333, 0.6667, 0.3855], ["Si", 0.3333, 0.1667, 0.3855], ["Si", 0.5, 0.5, 0.3855], ["Si", 0.6667, 0.8333, 0.3855], ["Si", 0.5, 1.0, 0.3855], ["Si", 0.6667, 0.3333, 0.3855], ["Si", 0.8333, 0.6667, 0.3855], ["Si", 0.8333, 0.1667, 0.3855], ["C", 0.1667, 0.6667, 0.3715], ["C", 0.3333, 0.0, 0.3715], ["C", 0.1667, 0.1667, 0.3715], ["C", 0.3333, 0.5, 0.3715], ["C", 0.5, 0.8333, 0.3715], ["C", 0.5, 0.3333, 0.3715], ["C", 0.6667, 0.6667, 0.3715], ["C", 0.8333, 0.0, 0.3715], ["C", 0.6667, 0.1667, 0.3715], ["C", 0.8333, 0.5, 0.3715], ["C", 0.0, 0.8333, 0.3715], ["C", 0.0, 0.3333, 0.3715], ["H", 0.1667, 0.6667, 0.3477], ["H", 0.3333, 0.0, 0.3477], ["H", 0.1667, 0.1667, 0.3477], ["H", 0.3333, 0.5, 0.3477], ["H", 0.5, 0.8333, 0.3477], ["H", 0.5, 0.3333, 0.3477], ["H", 0.6667, 0.6667, 0.3477], ["H", 0.8333, 0.0, 0.3477], ["H", 0.6667, 0.1667, 0.3477], ["H", 0.8333, 0.5, 0.3477], ["H", 0.0, 0.8333, 0.3477], ["H", 0.0, 0.3333, 0.3477], ["Si", 0.9993, 0.498, 0.0032], ["Si", 0.1679, 0.8383, 0.003], ["Si", 0.9962, 0.9986, 0.0006], ["Si", 0.1602, 0.3338, 0.001], ["Si", 0.3376, 0.6668, 0.9973], ["Si", 0.3292, 0.1604, 0.9997], ["Si", 0.493, 0.4905, 0.9991], ["Si", 0.6727, 0.8331, 0.9989], ["Si", 0.5019, 0.0018, 0.9972], ["Si", 0.6657, 0.3348, 0.9978], ["Si", 0.8352, 0.6707, 0.0015], ["Si", 0.8345, 0.1709, 0.0018], ["C", 0.17, 0.669, 0.0128], ["C", 0.3363, 0.0008, 0.0146], ["C", 0.1647, 0.167, 0.0128], ["C", 0.3305, 0.4995, 0.0131], ["C", 0.503, 0.8333, 0.0113], ["C", 0.4962, 0.3275, 0.0135], ["C", 0.663, 0.6623, 0.0135], ["C", 0.8327, 0.0017, 0.0144], ["C", 0.666, 0.1678, 0.0131], ["C", 0.8335, 0.5022, 0.0138], ["C", 0.0004, 0.8357, 0.0156], ["C", 0.999, 0.3335, 0.0169], ["Si", 0.1681, 0.6672, 0.0558], ["Si", 0.335, 0.001, 0.0561], ["Si", 0.1663, 0.1668, 0.0557], ["Si", 0.333, 0.5003, 0.0555], ["Si", 0.5008, 0.8332, 0.0547], ["Si", 0.4992, 0.3316, 0.0555], ["Si", 0.6653, 0.6654, 0.0556], ["Si", 0.8328, 0.0002, 0.0561], ["Si", 0.6659, 0.1667, 0.0553], ["Si", 0.8325, 0.5001, 0.0559], ["Si", 0.9998, 0.8338, 0.0568], ["Si", 0.9997, 0.333, 0.0574], ["C", 0.1667, 0.5, 0.0699], ["C", 0.3333, 0.8333, 0.0699], ["C", 0.1667, 1.0, 0.0699], ["C", 0.3333, 0.3333, 0.0699], ["C", 0.5, 0.6667, 0.0699], ["C", 0.5, 0.1667, 0.0699], ["C", 0.6667, 0.5, 0.0699], ["C", 0.8333, 0.8333, 0.0699], ["C", 0.6667, 1.0, 0.0699], ["C", 0.8333, 0.3333, 0.0699], ["C", 0.0, 0.6667, 0.0699], ["C", 0.0, 0.1667, 0.0699], ["Si", 0.1667, 0.5, 0.112], ["Si", 0.3333, 0.8333, 0.112], ["Si", 0.1667, 1.0, 0.112], ["Si", 0.3333, 0.3333, 0.112], ["Si", 0.5, 0.6667, 0.112], ["Si", 0.5, 0.1667, 0.112], ["Si", 0.6667, 0.5, 0.112], ["Si", 0.8333, 0.8333, 0.112], ["Si", 0.6667, 1.0, 0.112], ["Si", 0.8333, 0.3333, 0.112], ["Si", 0.0, 0.6667, 0.112], ["Si", 0.0, 0.1667, 0.112], ["C", 0.1667, 0.6667, 0.126], ["C", 0.3333, 0.0, 0.126], ["C", 0.1667, 0.1667, 0.126], ["C", 0.3333, 0.5, 0.126], ["C", 0.5, 0.8333, 0.126], ["C", 0.5, 0.3333, 0.126], ["C", 0.6667, 0.6667, 0.126], ["C", 0.8333, 0.0, 0.126], ["C", 0.6667, 0.1667, 0.126], ["C", 0.8333, 0.5, 0.126], ["C", 0.0, 0.8333, 0.126], ["C", 0.0, 0.3333, 0.126], ["Si", 0.1667, 0.6667, 0.168], ["Si", 0.3333, 0.0, 0.168], ["Si", 0.1667, 0.1667, 0.168], ["Si", 0.3333, 0.5, 0.168], ["Si", 0.5, 0.8333, 0.168], ["Si", 0.5, 0.3333, 0.168], ["Si", 0.6667, 0.6667, 0.168], ["Si", 0.8333, 0.0, 0.168], ["Si", 0.6667, 0.1667, 0.168], ["Si", 0.8333, 0.5, 0.168], ["Si", 0.0, 0.8333, 0.168], ["Si", 0.0, 0.3333, 0.168], ["C", 1.0, 0.5, 0.1819], ["C", 0.1667, 0.8333, 0.1819], ["C", 0.0, 0.0, 0.1819], ["C", 0.1667, 0.3333, 0.1819], ["C", 0.3333, 0.6667, 0.1819], ["C", 0.3333, 0.1667, 0.1819], ["C", 0.5, 0.5, 0.1819], ["C", 0.6667, 0.8333, 0.1819], ["C", 0.5, 1.0, 0.1819], ["C", 0.6667, 0.3333, 0.1819], ["C", 0.8333, 0.6667, 0.1819], ["C", 0.8333, 0.1667, 0.1819], ["Si", 1.0, 0.5, 0.224], ["Si", 0.1667, 0.8333, 0.224], ["Si", 0.0, 0.0, 0.224], ["Si", 0.1667, 0.3333, 0.224], ["Si", 0.3333, 0.6667, 0.224], ["Si", 0.3333, 0.1667, 0.224], ["Si", 0.5, 0.5, 0.224], ["Si", 0.6667, 0.8333, 0.224], ["Si", 0.5, 1.0, 0.224], ["Si", 0.6667, 0.3333, 0.224], ["Si", 0.8333, 0.6667, 0.224], ["Si", 0.8333, 0.1667, 0.224], ["C", 0.1667, 0.6667, 0.238], ["C", 0.3333, 0.0, 0.238], ["C", 0.1667, 0.1667, 0.238], ["C", 0.3333, 0.5, 0.238], ["C", 0.5, 0.8333, 0.238], ["C", 0.5, 0.3333, 0.238], ["C", 0.6667, 0.6667, 0.238], ["C", 0.8333, 0.0, 0.238], ["C", 0.6667, 0.1667, 0.238], ["C", 0.8333, 0.5, 0.238], ["C", 0.0, 0.8333, 0.238], ["C", 0.0, 0.3333, 0.238], ["H", 0.1667, 0.6667, 0.2618], ["H", 0.3333, 0.0, 0.2618], ["H", 0.1667, 0.1667, 0.2618], ["H", 0.3333, 0.5, 0.2618], ["H", 0.5, 0.8333, 0.2618], ["H", 0.5, 0.3333, 0.2618], ["H", 0.6667, 0.6667, 0.2618], ["H", 0.8333, 0.0, 0.2618], ["H", 0.6667, 0.1667, 0.2618], ["H", 0.8333, 0.5, 0.2618], ["H", 0.0, 0.8333, 0.2618], ["H", 0.0, 0.3333, 0.2618], ["O", 0.1268, 0.3327, 0.9642], ["O", 0.4681, 0.5262, 0.786], ["La", 0.2248, 0.4725, 0.7664], ["B", 0.004, 0.2982, 0.7209], ["O", 0.3526, 0.368, 0.7245], ["O", 0.4721, 0.522, 0.8398], ["La", 0.1673, 0.5903, 0.8472], ["La", 0.1621, 0.1327, 0.6808], ["La", 0.1061, 0.1229, 0.8187], ["B", 0.3348, 0.2474, 0.7397], ["B", 0.1199, 0.3161, 0.8711], ["O", 0.932, 0.6533, 0.7807], ["La", 0.7915, 0.2702, 0.7859], ["O", 0.883, 0.2371, 0.7402], ["O", 0.1812, 0.9711, 0.8462], ["O", 0.713, 0.8382, 0.963], ["O", 0.0062, 0.4755, 0.9672], ["O", 0.4769, 0.3283, 0.9023], ["O", 0.2194, 0.9633, 0.9197], ["O", 0.0793, 0.6903, 0.8787], ["O", 0.8516, 0.834, 0.9211], ["B", 0.8484, 0.8383, 0.9528], ["O", 0.4399, 0.2729, 0.7616], ["O", 0.3694, 0.2337, 0.8133], ["B", 0.8316, 0.4051, 0.6592], ["B", 0.5463, 0.7605, 0.7326], ["B", 0.8579, 0.361, 0.9136], ["O", 0.1706, 0.8584, 0.9663], ["O", 0.1047, 0.4417, 0.7203], ["O", 0.8247, 0.5888, 0.7113], ["O", 0.1801, 0.7227, 0.7692], ["O", 0.3527, 0.1426, 0.6458], ["O", 0.4708, 0.4634, 0.9638], ["B", 0.744, 0.0043, 0.6595], ["La", 0.1185, 0.6715, 0.9282], ["B", 0.4147, 0.0695, 0.6609], ["O", 0.4995, 0.5338, 0.6492], ["O", 0.3094, 0.6803, 0.6453], ["O", 0.4901, 0.0165, 0.6452], ["La", 0.3325, 0.538, 0.6874], ["La", 0.6729, 0.5255, 0.9289], ["B", 0.0517, 0.6326, 0.7826], ["O", 0.7202, 0.6115, 0.8755], ["O", 0.6794, 0.8691, 0.6443], ["O", 0.3184, 0.8569, 0.832], ["O", 0.9755, 0.9747, 0.964], ["O", 0.8094, 0.1349, 0.6447], ["O", 0.8368, 0.6512, 0.6442], ["La", 0.6345, 0.1104, 0.7167], ["La", 0.8543, 0.074, 0.9181], ["O", 0.4344, 0.0816, 0.8595], ["O", 0.4009, 0.6981, 0.7392], ["La", 0.5503, 0.358, 0.8539], ["O", 0.1866, 0.338, 0.6489], ["O", 0.3468, 0.6175, 0.8128], ["O", 0.3585, 0.7596, 0.9116], ["O", 0.9861, 0.9828, 0.6461], ["La", 0.4965, 0.0465, 0.9097], ["La", 0.1688, 0.8577, 0.7264], ["O", 0.6481, 0.9491, 0.8964], ["B", 0.7981, 0.4511, 0.7128], ["O", 0.8209, 0.3778, 0.6895], ["O", 0.7363, 0.9929, 0.689], ["O", 0.866, 0.2043, 0.9656], ["La", 0.6414, 0.5319, 0.7532], ["La", 0.9741, 0.8278, 0.8759], ["B", 0.7748, 0.9502, 0.822], ["O", 0.8486, 0.7039, 0.965], ["O", 0.7968, 0.7674, 0.7715], ["O", 0.8588, 0.9227, 0.842], ["La", 0.4607, 0.8635, 0.7891], ["La", 0.5938, 0.7391, 0.8718], ["O", 0.9646, 0.4747, 0.6456], ["O", 0.4972, 0.0037, 0.9615], ["O", 0.0483, 0.9168, 0.7785], ["O", 0.9821, 0.3493, 0.9238], ["B", 0.2275, 0.9865, 0.949], ["O", 0.6179, 0.3503, 0.799], ["O", 0.2952, 0.1239, 0.9625], ["O", 0.1833, 0.8199, 0.6453], ["O", 0.6269, 0.8677, 0.8241], ["O", 0.0747, 0.3169, 0.8426], ["O", 0.3372, 0.6614, 0.9598], ["O", 0.586, 0.6777, 0.7151], ["O", 0.7293, 0.3678, 0.7373], ["B", 0.9282, 0.7842, 0.7781], ["O", 0.8725, 0.4932, 0.9145], ["O", 0.2358, 0.7323, 0.69], ["O", 0.47, 0.6176, 0.9193], ["O", 0.0838, 0.1892, 0.8867], ["B", 0.401, 0.6854, 0.9302], ["O", 0.747, 0.2385, 0.9025], ["La", 0.791, 0.7624, 0.6801], ["B", 0.4352, 0.5551, 0.8135], ["B", 0.9943, 0.3422, 0.9557], ["O", 0.0249, 0.1985, 0.7065], ["O", 0.9977, 0.9043, 0.7083], ["B", 0.2389, 0.7454, 0.6606], ["O", 0.8402, 0.0611, 0.8015], ["O", 0.2127, 0.4491, 0.8842], ["O", 0.5816, 0.0911, 0.7672], ["O", 0.6698, 0.3521, 0.9626], ["O", 0.029, 0.509, 0.7971], ["O", 0.7, 0.3415, 0.6448], ["O", 0.4015, 0.0571, 0.6907], ["B", 0.3119, 0.9712, 0.8457], ["B", 0.4699, 0.2788, 0.7919], ["O", 0.6398, 0.8943, 0.7437], ["La", 0.2931, 0.3434, 0.9235], ["La", 0.9216, 0.021, 0.7487], ["O", 0.2395, 0.1104, 0.7318], ["O", 0.113, 0.2337, 0.7747]]}, "definitions": "The barrier for holes is the channel's valence edge less the insulator's, and that for electrons is the insulator's conduction edge less the channel's. By our own rule, the glass's valence edge passes over one filled level for every 20 anions, which in oxides usually puts it 0.2 to 0.7 eV under the highest, and with nitrogen can put it further. Its conduction edge passes over up to as many empty levels that are spread over fewer than ten atoms.", "run_times": ["r²SCAN and HSE06 on the channel's crystal (8 atoms): 8 s on 16 vCPUs (Intel Xeon).", "melt, quench and vibrations of the glass with PET-MAD, 6 runs (105 atoms): 2,543 to 3,599 s each on 4 vCPUs (AMD EPYC).", "r²SCAN relaxation of the glass in the DFT code, 6 runs (105 atoms): 509 to 1,582 s each on 16 vCPUs (AMD EPYC, Intel Xeon).", "levels of the glass in the DFT code, once with HSE06 and twice with dielectric-dependent PBE0, 6 runs (105 atoms): 310 to 677 s each on 16 vCPUs (AMD EPYC, Intel Xeon).", "melt and quench of the insulator on the channel with PET-MAD, 10 runs (280 atoms): 1,068 to 3,169 s each on 16 vCPUs (AMD EPYC, Intel Xeon).", "r²SCAN relaxation of the stack in the DFT code, 10 runs (376 atoms): 265 to 676 s each on 16 vCPUs (Intel Xeon)."]}